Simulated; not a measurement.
{"step": "SiF3I* → SiF3* + I*", "face": "C54-TiSi₂(131)", "about": "Part of a network of reactions for the thermal atomic layer deposition of TiSi2 on itself. The slab was cut from the crystal at rev-vdW-DF2's lattice (a = 4.805, b = 8.267, c = 8.541 Å), and is 7.5 Å thick, with its lowest 50% of atoms held and Si and Ti outermost. In rev-vdW-DF2 its surface energy is 10% above that of the lowest face that was tried, (111), at chemical potentials midway between those of the film's equilibria with its two neighbouring solids. In rev-vdW-DF2's tests of this slab with Cl, CO and an adatom, a finer k-mesh than the energies' moved an energy of adsorption by up to 0.01 eV (0.8%), a wider cell (where the site was the same) by 0.008 eV (0.5%), and more held layers by 0.01 eV (0.7%), where the percentages are of those energies' mean size. By rev-vdW-DF2's static energies this ending would take up more Si even at the film's Si-poor limit, so a lone fragment here binds to a face that would probably be partly covered. The film is taken to be this form of the crystal, though it may grow in another, or be amorphous.", "method": "Plane-wave PAW DFT in our DFT code. rev-vdW-DF2 made the structures and vibrations, from starts that learned potentials proposed, and r²SCAN+rVV10, optB88-vdW and RPBE are single points on those structures. optB88-vdW is close kin to rev-vdW-DF2, so their agreement shows little, and RPBE has no dispersion, so it binds large fragments too weakly. A star marks what is adsorbed. Each fragment is alone in its cell on a clean face, where a film that grows is crowded and rough. Energies are electronic, with no zero-point energy unless they say so. The slab is Ti24Si48, with its lowest 36 atoms held, in a cell of 1.11 nm² by 25 Å, with a dipole correction. Its k-mesh is 2×2 shifted for structures and 3×3 shifted for energies, which are extrapolated from a Gaussian smearing of 0.2 eV. Each energy had a search for lower electronic states. rev-vdW-DF2's also tested for a magnet, and the other methods have spin only where it found one. Wavenumbers are with the slab held still, so by the reduced mass the stretch of a bond to one of its atoms is too low, by up to about half where that atom is much the lighter. Reactants and products are each at their lowest found, and apart, from runs that aren't among those timed here. For a metal complex that any cycle doses, a whole silane, H2, O2, O3 and N2O, that is only among the forms in which it lands from the gas. Free molecules and solids were relaxed in rev-vdW-DF2 too, in cells and meshes of their own, and each method has one cutoff for them and the slab. Atoms count as bonded within 1.22 times the sum of their covalent radii plus 0.1 Å, and hollows of different stacking aren't told apart.", "search": "The learned potential PET-MAD began 18 scans and 40 guesses with the bonds half made, and refined the lowest, which it also tried at 24 other places. Another learned potential climbed from 32 copies of the lowest tops. DFT tried 2 of the lowest paths, and a lower one may exist. Moves between sites and conformers are taken to be faster than the step. One calculator jumped between all these structures, which is the likely cause of any warning on its trajectory's energy.", "known_errors": ["Against 15 barriers of small molecules on Ru, Rh, Ir and NiAl, derived from measurements (three are those of functionals that match molecular beams, one of them RPBE), the mean absolute error was 0.41 eV (46% of the mean size) in rev-vdW-DF2, 0.50 (55%) in r²SCAN+rVV10, 0.35 (39%) in optB88-vdW and 0.16 (18%) in RPBE. On average rev-vdW-DF2 put the 7 from the gas 0.56 eV (77%) too low, the 5 splittings on the surface 0.29 eV (31%) too low and the 3 recombinations 0.28 eV (22%) too high. In rev-vdW-DF2, 29 differences between them of over 0.2 eV (0.87 on average) were 58% off, and 86% had the right sign. So rev-vdW-DF2 missed our pass mark (0.2 eV and 25%, with differences under 50% off and 85% right in sign). RPBE met it. Trends between faces are barely tested. No measured case had a halogen, a precursor or a large ligand, or was on Mo or a silicide.", "A random 162 steps were searched again on PET-MAD alone, about three times as hard and from another seed. In rev-vdW-DF2 its top was over 0.1 eV lower (about 14% of a typical barrier) in 24, and that much higher in 11. Only 10 of the lower ones were converged saddles that lead to the products, and those were at most 0.5 eV lower.", "As a test of the program alone, VASP made r²SCAN+rVV10 single points on the same structures for 1099 steps of smaller fragments without spin. Its barriers differed from our DFT code's by a mean 0.004 eV (0.6% of their mean size), and by at most 0.03."], "outcome": "The top is a saddle that was converged on DFT's forces, with a negative curvature along its mode. DFT relaxations from its two sides gave the structures before and after it. Those could stop at 0.05 eV/Å, so either may be a shelf and no true minimum.", "top_above_the_reactants_eV": {"rev-vdW-DF2": 0.12, "r²SCAN+rVV10": 0.21, "optB88-vdW": 0.12, "RPBE": 0.18, "range": "0.09 eV, 57% of their mean size (0.09 eV without RPBE)"}, "top_above_the_free_molecule_eV": {"rev-vdW-DF2": -0.75, "r²SCAN+rVV10": -0.73, "optB88-vdW": -0.84, "RPBE": 0.16, "range": "1.00 eV, 161% of their mean size (0.11 eV without RPBE)", "signs": "differ, but only by RPBE's"}, "reaction_energy_eV": {"rev-vdW-DF2": -1.91, "r²SCAN+rVV10": -2.02, "optB88-vdW": -1.87, "RPBE": -1.77, "range": "0.25 eV, 13% of their mean size (0.15 eV without RPBE)", "signs": "agree"}, "rates": {"about": "By transition-state theory, at kT/h over the highest in free energy of the top and the two sides, with no tunnelling, diffusion or count of equivalent paths. Where two fragments meet, a constant is per site, and is to be multiplied by both coverages. The adsorbate's atoms vibrate harmonically on a rigid slab, with imaginary modes and those under 50 cm⁻¹ raised to that, which understates the entropy of what is loosely bound.", "°C": [200, 300, 400], "forward": {"rev-vdW-DF2_zero_point_change_to_the_top_eV": -0.03, "rev-vdW-DF2_prefactor_over_the_top_at_300_°C_per_s": "4.7e+12", "log10_rate_constant_per_s": {"rev-vdW-DF2": [11.6, 11.8, 12.0], "r²SCAN+rVV10": [10.6, 11.0, 11.3], "optB88-vdW": [11.7, 11.9, 12.0], "RPBE": [11.0, 11.3, 11.6], "range": [1.1, 0.9, 0.7], "range_without_RPBE": [1.1, 0.9, 0.7]}}, "backward": {"rev-vdW-DF2_zero_point_change_to_the_top_eV": 0.0, "rev-vdW-DF2_prefactor_over_the_top_at_300_°C_per_s": "3.8e+13", "log10_rate_constant_per_s": {"rev-vdW-DF2": [-8.1, -4.3, -1.6], "r²SCAN+rVV10": [-10.3, -6.1, -3.2], "optB88-vdW": [-7.6, -3.9, -1.3], "RPBE": [-7.2, -3.5, -1.0], "range": [3.1, 2.6, 2.2], "range_without_RPBE": [2.7, 2.2, 1.9]}}, "from_the_gas": {"about": "Of an ideal gas that is trapped at every collision, and then either leaves or takes this step, on 15 sites a nm².", "collisions_per_site_and_s_at_10_Pa": [5500.0, 5000.0, 4600.0], "log10_chance_per_collision": {"rev-vdW-DF2": [0.0, 0.0, 0.0], "r²SCAN+rVV10": [0.0, 0.0, 0.0], "optB88-vdW": [0.0, 0.0, 0.0], "RPBE": [-5.7, -5.2, -4.9], "range": [5.7, 5.2, 4.9], "range_without_RPBE": [0.0, 0.0, 0.0]}}}, "in_rev-vdW-DF2": {"apart": {"SiF3I*": "F to 1 Ti; I to 1 Ti", "SiF3*": "F to 1 Ti (×2); Si to 3 Si and 2 Ti", "I*": "I to 1 Ti"}, "along_the_path": {"before": {"eV_against_the_top_on_the_structures_mesh": -0.08, "parting_Si2–I5_Å": 2.45, "bonded": "F to 1 Ti; I to 1 Ti"}, "top": {"eV_against_the_top_on_the_structures_mesh": 0.0, "parting_Si2–I5_Å": 2.62, "bonded": "F to 1 Ti; I to 1 Ti"}, "after": {"eV_against_the_top_on_the_structures_mesh": -1.2, "parting_Si2–I5_Å": 3.65, "bonded": "F to 1 Ti; Si to 1 Si and 1 Ti; I to 1 Ti"}}, "at_the_top": {"bonds_to_the_slab_Å": {"F1–Ti(s)": [2.19], "I5–Ti(s)": [2.82]}, "own_bonds_Å": {"F1–Si2": 1.67, "Si2–F3": 1.59, "Si2–F4": 1.6, "Si2–I5": 2.62}, "bader_charge_e": -0.34, "bader_charges_e": {"F1": -0.88, "Si2": 2.55, "F3": -0.86, "F4": -0.84, "I5": -0.32}, "work_function_eV": {"clean": 4.38, "with_it": 4.55}, "d_band_centre_of_the_bonded_atoms_when_clean_eV": 0.95, "largest_move_of_a_slab_atom_Å": 0.08, "wavenumbers_cm-1": "78i 25 34 43 70 82 97 127 140 230 323 401 638 832 897", "structure_Å": "F1 0.00 0.00 2.15; Si2 0.41 1.42 2.92; F3 -0.87 2.37 2.89; F4 0.50 0.90 4.42; I5 2.89 2.20 2.68; Ti(s) -0.15 -0.42 0.01; Ti(s) 3.50 2.79 -0.01"}}, "notes": ["SiF3I* is taken as it lands from the gas, with no full bond from its Si to the slab. A form with one may be much lower, and may be the one in which it lands on another face."], "run_times": ["a search for a fragment's poses with the learned potential PET-MAD (77 atoms): 592 s on 16 vCPUs (AMD EPYC).", "a search for a step's saddles with the learned potential PET-MAD (77 atoms): 2,226 s on 16 vCPUs (Intel Xeon).", "rev-vdW-DF2 search for a saddle and its ends in our DFT code, with the learned potential PET-MAD choosing the steps, 2 runs (77 atoms): 290 to 783 s each on 16 vCPUs (Intel Xeon).", "rev-vdW-DF2 relaxation of a slab in our DFT code (72 atoms): 31 s on 16 vCPUs (AMD EPYC).", "rev-vdW-DF2 single point on a slab in our DFT code, with a search for lower electronic states, 3 runs (72 to 77 atoms): 14 to 366 s each on 16 vCPUs (AMD EPYC).", "r²SCAN+rVV10 single point on a slab in our DFT code, with a search for lower electronic states, 2 runs (72 to 77 atoms): 104 to 141 s each on 16 vCPUs (AMD EPYC).", "optB88-vdW single point on a slab in our DFT code, with a search for lower electronic states, 2 runs (72 to 77 atoms): 31 to 41 s each on 16 vCPUs (AMD EPYC).", "RPBE single point on a slab in our DFT code, with a search for lower electronic states, 2 runs (72 to 77 atoms): 39 to 40 s each on 16 vCPUs (AMD EPYC, Intel Xeon).", "searches for saddles and their ends with a learned potential, and not DFT (77 atoms): 18 s on one shared H100.", "rev-vdW-DF2 force constants of an adsorbate by finite differences in our DFT code (77 atoms): 514 s on 16 vCPUs (Intel Xeon)."]}